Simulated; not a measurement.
{"formula": "C10H18Cl2N2O4Zn", "space_group": "C2/c", "property": "Bader charges", "method": {"name": "r²SCAN+rVV10, with Bader's analysis of the density", "program": "our DFT code", "known_error": "In our tests on over 100 crystals, our DFT code's and VASP's mean charges of an element differed by 0.01 e in the median, and by about 0.3 e at most, in perchlorates, where our DFT code's match a calculation with all the electrons."}, "notes": ["Sites are numbered by element in the order of the structure's list, and are given only where an element's atoms differ by 0.05 e or more.", "A Bader charge is not an oxidation state: in a salt it's usually smaller, and in an alloy it also counts how the atoms share the space.", "Our own script averages the atoms' charges, and gives any maximum of the density on a bond between two like atoms of a non-metal or metalloid to those atoms.", "The remaining notes are on the crystal's structure and ground state.", "In a crystal of molecules, the gap in r²SCAN+rVV10 was typically 35 to 45% narrower than by G₀W₀ in our tests."], "values": {"mean_charges_e": {"N": -1.12, "H": 0.16, "Zn": 1.26, "C": 0.46, "O": -1.27, "Cl": -0.69}, "charges_of_unlike_sites_e": {"H1": 0.06, "H2": 0.48, "H3": 0.09, "H4": 0.52, "H5": 0.03, "H6": 0.05, "H7": 0.03, "H8": 0.11, "H9": 0.06, "C1": 0.27, "C2": 1.75, "C3": 0.25, "C4": 0.02, "C5": 0.0}, "mean_basin_volumes_Å3": {"N": 10.1, "H": 5.6, "Zn": 11.5, "C": 7.6, "O": 17.1, "Cl": 32.6}}, "structure": {"cell": {"a": 18.412, "b": 5.903, "c": 13.136, "beta": 105.06}, "sites": [["N", "8f", 0.1054, 0.1571, 0.1472], ["H", "8f", 0.052, 0.0539, 0.9925], ["H", "8f", 0.0587, 0.1109, 0.1711], ["H", "8f", 0.0614, 0.3536, 0.0099], ["H", "8f", 0.1264, 0.3103, 0.1831], ["H", "8f", 0.1626, 0.1388, 0.9287], ["H", "8f", 0.1894, 0.1893, 0.5403], ["H", "8f", 0.1972, 0.3265, 0.0355], ["H", "8f", 0.2037, 0.0179, 0.2489], ["H", "8f", 0.2374, 0.486, 0.3876], ["Zn", "4e", 0, 0.5409, 0.25], ["C", "8f", 0.0887, 0.1907, 0.0308], ["C", "8f", 0.1262, 0.2496, 0.6898], ["C", "8f", 0.1635, 0.0261, 0.6744], ["C", "8f", 0.1661, 0.1694, 0.0117], ["C", "8f", 0.2018, 0.0294, 0.5828], ["O", "8f", 0.0578, 0.2354, 0.6935], ["O", "8f", 0.165, 0.4235, 0.6987], ["Cl", "8f", 0.0722, 0.3163, 0.3731]], "relaxed_in": "r²SCAN+rVV10", "starting_structure": "a measured one from the Crystallography Open Database"}, "ground_state": {"method": "r²SCAN+rVV10", "program": "our DFT code", "energy_above_hull_meV_per_atom": 120, "magnetic_order": "none"}, "run_times": {"this_property": ["Our DFT code, r²SCAN+rVV10 single point with Bader charges (74 atoms, 81 k-points): 64 s on 16 vCPUs (Intel Xeon)."]}}